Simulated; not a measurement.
{"formula": "In2SnBr2Cl2", "space_group": "C2/m", "property": "relaxed structure and formation energy", "method": {"name": "r²SCAN+rVV10", "program": "dft", "known_error": "On layered crystals in our tests, it missed measured formation enthalpies by 0.08 eV per atom and volumes by 1.9% on average. Its competing phases and elements may have used any of our builds. Put on one zero, their energies agreed within 0.13 meV per atom in nine of ten, but about one magnetic run in fifty ended in another state."}, "notes": ["A learned potential took the relaxation's first steps, and DFT finished it. No distortion of lower symmetry was looked for, except any that an order of spins or orbitals brings, so the crystal may be unstable against one.", "The values with spin–orbit coupling rest on a further run, with no atom moved. All the others leave it out.", "The hull is built from a list of measured and predicted phases of these elements, in the same method. Most of those were relaxed by a learned potential and then loosely by DFT, which in a few left the potential's cell as it was.", "Our list of phases has no other structure of this formula, so none was compared.", "The gap of a halide in r²SCAN+rVV10 is typically 25 to 35% too narrow, by our tests."], "structure": {"cell": {"a": 15.827, "b": 4.252, "c": 7.237, "beta": 114.39}, "sites": [["In", "4i", 0.142, 0, 0.6145], ["Sn", "2a", 0, 0, 0], ["Br", "4i", 0.2041, 0, 0.2202], ["Cl", "4i", 0.4923, 0, 0.2514]], "relaxed_in": "r²SCAN+rVV10", "before_relaxation": {"source": "a calculated one from the Alexandria database", "space_group": "C2/m", "cell": {"a": 15.656, "b": 4.25, "c": 7.955, "beta": 114.42}, "sites": [["In", "4i", 0.1357, 0, 0.5816], ["Sn", "2a", 0, 0, 0], ["Br", "4i", 0.2055, 0, 0.2481], ["Cl", "4i", 0.4799, 0, 0.2261]]}}, "values": {"formation_energy_eV_per_atom": -0.886, "energy_above_hull_meV_per_atom": 76, "cohesive_energy_eV_per_atom": 2.94, "band_gap_eV": 1.68, "gap_is_direct": false, "least_direct_gap_eV": 1.74, "density_g_per_cm3": 4.34, "volume_Å3_per_atom": 31.68, "magnetic_order": "none", "formation_energy_with_spin_orbit_eV_per_atom": -0.876, "band_gap_with_spin_orbit_eV": 1.66, "least_direct_gap_with_spin_orbit_eV": 1.71, "dimensions_of_bonding": 2, "is_polar": false, "nearest_neighbours_Å": {"Sn–Cl": 2.83, "Sn–Br": 2.95, "In–Br": 3.08}, "neighbours": {"In": "3 Br (2 at 3.08 and 1 at 3.38 Å) [InBr₃ trigonal pyramid]", "Sn": "4 Cl at 2.83 Å and 2 Br at 2.95 Å [SnCl₄Br₂ octahedron, angles 83 to 97°]", "Br": "1 Sn at 2.95 Å and 3 In (2 at 3.08 and 1 at 3.38 Å)", "Cl": "2 Sn at 2.83 Å (97° apart)"}, "shortest_distances_of_other_pairs_Å": {"In–Cl": 3.42}, "lowest_mixture_of_other_formulas": [{"formula": "In7Br9", "space_group": "Pa-3", "share_of_atoms": 0.381, "formation_energy_eV_per_atom": -0.812, "structure_is_from": "the Materials Project"}, {"formula": "InCl3", "space_group": "C2/m", "share_of_atoms": 0.381, "formation_energy_eV_per_atom": -1.461, "structure_is_by_analogy": true}, {"formula": "Sn", "share_of_atoms": 0.143}, {"formula": "InBr3", "space_group": "C2/m", "share_of_atoms": 0.095, "formation_energy_eV_per_atom": -1.007, "structure_is_from": "the Materials Project"}], "energy_above_that_mixture_meV_per_atom": 76}, "notes_on_the_results": {"notes": ["Through its 3 Br, In shares edges with 2 In, and corners with 2 In (In–Br–In 87°) and 3 Sn. Through its 2 Br and 4 Cl, Sn shares edges with 2 Sn, and corners with 6 In.", "The strongest bonds, judged by their lengths, form layers, and the shortest contact between those is In–Cl at 3.42 Å.", "The formation energy is relative to fcc In, grey Sn, solid Br₂ and Cl₂ molecules.", "No moments survive from a start with parallel spins.", "The band gap is indirect, from a point near k = (1, 0.42, 0) to a point near k = (0.06, 0, −0.22). The least direct gap lies at a point near k = (0, 0, 0.2). Here k is in the reciprocal axes of the conventional cell."]}, "run_times": {"relaxation_and_ground_state": ["The learned potential PET-MAD, first guess at the structure, which DFT may not use (7 atoms): 13 s on 4 vCPUs (AMD EPYC).", "r²SCAN+rVV10 single point, 2 runs (7 atoms): 10 s (24 k-points) and 13 s (48 k-points, spin-polarised) on 4 vCPUs (Intel Xeon).", "r²SCAN+rVV10 relaxation, 2 runs (7 atoms, 48 k-points): 18 s (2 steps) and 25 s (12 steps) on 4 vCPUs (Intel Xeon).", "r²SCAN+rVV10 relaxation (7 atoms, 200 k-points, 6 steps): 24 s on 16 vCPUs (Intel Xeon).", "r²SCAN+rVV10 single point with band energies (7 atoms, 48 k-points, bands at 92 k-points): 7 s on 16 vCPUs (Intel Xeon).", "r²SCAN+rVV10 single point with band energies (7 atoms, 48 k-points, bands at 39 k-points): 23 s on 4 vCPUs (Intel Xeon).", "r²SCAN+rVV10+SOC single point with band energies (7 atoms, 24 k-points, bands at 12 k-points): 8 s on 16 vCPUs (Intel Xeon).", "Together these used 17 vCPU-minutes."]}}